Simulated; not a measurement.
{"subject": "A step of wet etching: the Si–O bond of Si(OH)₂–O in the ring Si(OH)₂O(SiH₂O)₄, attacked in water by two HF, with 3 further water molecules", "context": "The cluster is a free molecule that stands for one site of SiO₂, with no lattice to hold it. The etchant is met in concentrated HF. Clusters and etchants are crossed systematically, so this needn't be a workable etch, and one step's rate isn't a film's etch rate.", "cluster_smiles": "O[Si:1]1(O)O[SiH2]O[SiH2]O[SiH2]O[SiH2][O:2]1", "etchant_smiles": "[FH:3].F", "numbered_atoms": "1 is the centre, 2 leaves it, and 3 or an atom like it attacks. Protons on N, O, S and halogens are free to move, so the names are of the starting forms.", "total_charge": 0, "method": {"search": "A learned potential (OrbMol-v2), with a correction for the solvent that we fitted to DFT, searched at random for the complexes, intermediates and saddles, with protons passing directly or by way of the other molecules. It kept only paths on which the named etchant breaks the named bond, though a water may bind the centre too, and which leave the cluster's other bonds whole. So an attack by another of the molecules, on another bond or on a capping group may be faster. Most of that search ran on a quicker network that we taught to copy the potential, which then refined the lowest. All structures are closed shells, so no path by way of radicals, or of the solid's own electrons and holes, was searched.", "structures_and_vibrations": "B3LYP-D4 in PySCF, in a C-PCM continuum of water with SMD's radii (but at least 2 Å for metals), then converged the lowest candidates, followed each saddle downhill to both its ends by relaxations in short steps, and gave the vibrations, by differences of its forces. Its basis is def2-SVP on H to F, and def2-TZVP on heavier atoms without the main groups' f functions, with diffuse functions on N, chalcogens and halogens. Every structure, vibration and energy here is from DFT or beyond. ", "energies": "Final energies are single points by PySCF, in the def2-TZVPD basis with density fitting, in SMD's continuum of water at 25 °C, with SMD18's radii for Br and I and at least 2 Å for each metal. Elements past Kr have def2's scalar-relativistic core potentials, and there is no other relativity, no spin–orbit coupling and no counterpoise correction. The second continuum is C-PCM, with 1.2 times the van der Waals radii (1.32 Å for H, and at least 2.4 Å for metals) and no surface tensions. The values in a vacuum are on the same structures. There most ions with two or more negative charges don't bind their last electrons, which only the basis holds in. CCSD(T) is a composite estimate of its basis limit in a vacuum, with ωB97M-V's solvation energy added: Hartree–Fock in quadruple zeta, MP2's correlation extrapolated from triple and quadruple zeta (both by PySCF), and Psi4's DLPNO-CCSD(T) less its local MP2 in triple zeta, with its normal cut-offs, but for a tight one on pairs and looser ones on triples. The bases are jun-cc-pV(n+d)Z for H, B to F and Al to Cl, cc-pwCVnZ for the d block, and aug-cc-pwCVnZ less its highest diffuse shell for the heavier p block, with core potentials from Cu on. The d block's outer cores and the heavier p block's d shells are correlated, and other cores are frozen. On 14 small reactions of ours, the local approximation was 0.014 eV (0.6% of their mean size) from canonical CCSD(T) on average, and at most 0.04 eV (3%), and bound every complex a little too weakly.", "charges_and_bond_orders": "Charges, Wiberg's bond orders (both in intrinsic atomic orbitals) and frontier levels are ωB97M-V's in SMD. Atoms are numbered by their lines in that point's own structure, and angles are in degrees.", "free_energies": "A free energy adds to each method's energy the zero-point and thermal terms of a rigid rotor and harmonic oscillator, with Grimme's free-rotor entropy for soft modes, at 1 mol/L. Each state is the lowest arrangement that was found for it, with no symmetry number or entropy of conformers, so values are for one bond. Changes of conformer and of hydrogen bonds, the moves of protons away from an intermediate's centre or within the reactants' and products' complexes, and a metal's uptake of water are all taken to be fast.", "barriers_and_rates": "The barrier is the largest rise in free energy along the path, from the separate reactants, their complex, or any intermediate that is reached before that rise's top. B3LYP-D4, with estimated thermal terms, judges which minima off the path are so reached. But where such a minimum seemed deep enough to raise the barrier, and its way in lay within about 30 kJ/mol of that top, ωB97M-V at 25 °C settles it for all methods. Every method's barrier is along the path that is lowest by ωB97M-V, which needn't be its own lowest. Rates are Eyring's, with no tunnelling or recrossing. The continuum is that of pure water at 25 °C at every temperature, which is a rough stand-in for a hot or concentrated bath, and its own entropy is counted in the energy. Bringing molecules together costs a gas's entropy here, so a barrier from the separate reactants probably grows too fast with temperature, by roughly 15 kJ/mol in 100 K, and these rates give no reliable activation energy."}, "known_errors": "These calculations missed their check against measurements, in every method. On 31 measured rates of molecules in water, ωB97M-V's barriers are 13 kJ/mol (17%) off on average, which is over a hundredfold in rate. It orders 49 of 53 clearly different pairs of molecules' rates rightly, but its differences are about as far off as the measured ones are large. Against 19 etch rates of Si, Ge and their compounds, each taken as one site's barrier, it's 27 kJ/mol (30%) off, and orders only 16 of 21 clear pairs rightly, so it doesn't predict selectivities. Its 22 activation energies are 30 kJ/mol (51%) too low on average. No molecule tested an oxidation, fluoride's attack on Si, or any bond of Si or Ge but Si–O, and nothing tested HfO₂, ZrO₂, a low-k film or any III–V compound but AlN. For Si–O bonds, ωB97M-V's barriers are 13 kJ/mol (19%) too high on average for four methylsiloxanes with H₃O⁺ and OH⁻, but 30 (30%) too low against six etch rates of silica. In our own tests, three new searches in place of the one, with an earlier and less thorough way of following them up, moved 102 barriers by 4 kJ/mol (6%) on average, 13 of them by over 10, and by at most 26. Converging and vibrating the structures again in a triple-zeta basis on every atom moved 21 smaller cases' barriers by 1.2 kJ/mol (1.4%) on average, and by at most 4. The forces leave out the grid's response. Adding it, on a finer grid, moved 34 structures' free energies by 0.3 kJ/mol on average (0.4% of a typical barrier), and by at most 3.", "separate_reactants": {"about": "The zero of every level is the cluster alone at 1 mol/L, and the etchant together with its waters at 1 mol/L, each in the continuum. That leaves out the coming together of HF and HF from a dilute bath, whose free energy is +4 kJ/mol by ωB97M-V at 1 mol/L, from three waters round each.", "cluster": {"centre": "Si2", "centre's_charge": 1.96, "centre's_neighbours": [{"atoms": "Si2–O12", "group": "O(Si), which leaves", "length_ang": 1.628, "bond_order": 0.71, "charge": -1.02, "hydrogen_bonds_accepted": 0}, {"atoms": "Si2–O1", "group": "OH", "length_ang": 1.634, "bond_order": 0.75, "charge": -0.91, "hydrogen_bonds_accepted": 0, "angle_from_the_leaving_atom": 110}, {"atoms": "Si2–O3", "group": "OH", "length_ang": 1.625, "bond_order": 0.77, "charge": -0.91, "hydrogen_bonds_accepted": 0, "angle_from_the_leaving_atom": 111}, {"atoms": "Si2–O4", "group": "O(Si)", "length_ang": 1.622, "bond_order": 0.71, "charge": -1.02, "hydrogen_bonds_accepted": 0, "angle_from_the_leaving_atom": 109}], "highest_filled_eV": -10.848, "lowest_empty_eV": 0.76}, "etchant_with_its_waters": {"molecules": "2 HF + 3 H₂O", "highest_filled_eV": -11.835}}, "mechanism": "associative: the centre takes a new group, and the bond breaks afterwards", "lowest_path_found": [{"point": "the reactants' complex", "molecules": "Si₅H₁₀O₇ + F⁻ + HF + H₃O⁺ + 2 H₂O", "free_energy_at_25_C_kJ_per_mol": {"PBE0-D3(BJ)": 20.1, "r²SCAN-D4": 16.2, "LC-ωPBE-D3(BJ)": 27.4, "ωB97M-V in C-PCM": 36.1}, "energy_without_thermal_terms_by_ωB97M-V_kJ_per_mol": -39.6, "centre": "Si2", "centre's_charge": 1.95, "centre's_neighbours": [{"atoms": "Si2–O12", "group": "O(Si), which leaves", "length_ang": 1.617, "bond_order": 0.74, "charge": -1.01, "hydrogen_bonds_accepted": 0}, {"atoms": "Si2–O1", "group": "OH", "length_ang": 1.624, "bond_order": 0.79, "charge": -0.93, "hydrogen_bonds_accepted": 0, "angle_from_the_leaving_atom": 109}, {"atoms": "Si2–O3", "group": "OH", "length_ang": 1.639, "bond_order": 0.72, "charge": -0.89, "hydrogen_bonds_accepted": 1, "angle_from_the_leaving_atom": 107}, {"atoms": "Si2–O4", "group": "O(Si)", "length_ang": 1.631, "bond_order": 0.7, "charge": -1.01, "hydrogen_bonds_accepted": 0, "angle_from_the_leaving_atom": 109}]}, {"point": "saddle 1", "what": "Between the two ends of its descents, Si2–F13 forms, H31 moves from F14 to O15 and H34 moves from F13 to O17.", "unstable_mode_per_cm": "168i", "that_mode_mostly_changes": ["Si2–F13"], "free_energy_at_25_C_kJ_per_mol": {"ωB97M-V": 50.5, "PBE0-D3(BJ)": 54.0, "r²SCAN-D4": 44.2, "LC-ωPBE-D3(BJ)": 53.4, "ωB97M-V in C-PCM": 60.3}, "energy_without_thermal_terms_by_ωB97M-V_kJ_per_mol": -18.7, "centre": "Si2", "centre's_charge": 1.91, "centre's_neighbours": [{"atoms": "Si2–O12", "group": "O(Si), which leaves", "length_ang": 1.673, "bond_order": 0.63, "charge": -1.02, "hydrogen_bonds_accepted": 0}, {"atoms": "Si2–O1", "group": "OH", "length_ang": 1.646, "bond_order": 0.76, "charge": -0.9, "hydrogen_bonds_accepted": 0, "angle_from_the_leaving_atom": 99}, {"atoms": "Si2–O3", "group": "OH", "length_ang": 1.667, "bond_order": 0.69, "charge": -0.87, "hydrogen_bonds_accepted": 1, "angle_from_the_leaving_atom": 98}, {"atoms": "Si2–O4", "group": "O(Si)", "length_ang": 1.64, "bond_order": 0.69, "charge": -1.01, "hydrogen_bonds_accepted": 0, "angle_from_the_leaving_atom": 99}, {"atoms": "Si2–F13", "group": "F", "length_ang": 2.156, "bond_order": 0.23, "charge": -0.64, "hydrogen_bonds_accepted": 1, "angle_from_the_leaving_atom": 178}], "other_changing_bonds": [{"atoms": "F13–H34", "length_ang": 1.335, "bond_order": 0.25}, {"atoms": "F14–H31", "length_ang": 1.063, "bond_order": 0.49}, {"atoms": "O15–H31", "length_ang": 1.312, "bond_order": 0.33}, {"atoms": "O17–H34", "length_ang": 1.07, "bond_order": 0.57}]}, {"point": "intermediate 1", "what": "an adduct", "molecules": "Si₅H₁₀O₇F⁻ + HF + H₃O⁺ + 2 H₂O", "free_energy_at_25_C_kJ_per_mol": {"ωB97M-V": 39.2, "PBE0-D3(BJ)": 40.2, "r²SCAN-D4": 29.4, "LC-ωPBE-D3(BJ)": 39.3, "ωB97M-V in C-PCM": 47.0}, "energy_without_thermal_terms_by_ωB97M-V_kJ_per_mol": -36.0, "centre": "Si2", "centre's_charge": 1.91, "centre's_neighbours": [{"atoms": "Si2–O12", "group": "O(Si), which leaves", "length_ang": 1.773, "bond_order": 0.51, "charge": -0.98, "hydrogen_bonds_accepted": 1}, {"atoms": "Si2–O1", "group": "OH", "length_ang": 1.686, "bond_order": 0.66, "charge": -0.85, "hydrogen_bonds_accepted": 1, "angle_from_the_leaving_atom": 89}, {"atoms": "Si2–O3", "group": "OH", "length_ang": 1.68, "bond_order": 0.69, "charge": -0.87, "hydrogen_bonds_accepted": 1, "angle_from_the_leaving_atom": 90}, {"atoms": "Si2–O4", "group": "O(Si)", "length_ang": 1.668, "bond_order": 0.65, "charge": -1.01, "hydrogen_bonds_accepted": 0, "angle_from_the_leaving_atom": 90}, {"atoms": "Si2–F13", "group": "F", "length_ang": 1.735, "bond_order": 0.48, "charge": -0.65, "hydrogen_bonds_accepted": 0, "angle_from_the_leaving_atom": 178}]}, {"point": "saddle 2", "what": "Between the two ends of its descents, H34 moves from O17 to O12.", "unstable_mode_per_cm": "347i", "that_mode_mostly_changes": ["O17–H34", "O12–H34"], "free_energy_at_25_C_kJ_per_mol": {"ωB97M-V": 42.6, "PBE0-D3(BJ)": 44.9, "r²SCAN-D4": 35.7, "LC-ωPBE-D3(BJ)": 44.0, "ωB97M-V in C-PCM": 48.8}, "energy_without_thermal_terms_by_ωB97M-V_kJ_per_mol": -30.0, "centre": "Si2", "centre's_charge": 1.92, "centre's_neighbours": [{"atoms": "Si2–O12", "group": "OH(Si), which leaves", "length_ang": 1.857, "bond_order": 0.42, "charge": -0.89, "hydrogen_bonds_accepted": 0}, {"atoms": "Si2–O1", "group": "OH", "length_ang": 1.657, "bond_order": 0.74, "charge": -0.91, "hydrogen_bonds_accepted": 0, "angle_from_the_leaving_atom": 88}, {"atoms": "Si2–O3", "group": "OH", "length_ang": 1.685, "bond_order": 0.66, "charge": -0.85, "hydrogen_bonds_accepted": 2, "angle_from_the_leaving_atom": 87}, {"atoms": "Si2–O4", "group": "O(Si)", "length_ang": 1.656, "bond_order": 0.66, "charge": -1.01, "hydrogen_bonds_accepted": 0, "angle_from_the_leaving_atom": 87}, {"atoms": "Si2–F13", "group": "F", "length_ang": 1.704, "bond_order": 0.52, "charge": -0.64, "hydrogen_bonds_accepted": 0, "angle_from_the_leaving_atom": 178}], "other_changing_bonds": [{"atoms": "O12–H34", "length_ang": 1.152, "bond_order": 0.47}, {"atoms": "O17–H34", "length_ang": 1.277, "bond_order": 0.36}]}, {"point": "intermediate 2", "what": "an adduct", "molecules": "Si₅H₁₁O₇F + HF + 3 H₂O", "free_energy_at_25_C_kJ_per_mol": {"ωB97M-V": 37.8, "PBE0-D3(BJ)": 42.0, "r²SCAN-D4": 33.0, "LC-ωPBE-D3(BJ)": 39.6, "ωB97M-V in C-PCM": 39.3}, "energy_without_thermal_terms_by_ωB97M-V_kJ_per_mol": -32.1, "centre": "Si2", "centre's_charge": 1.92, "centre's_neighbours": [{"atoms": "Si2–O12", "group": "OH(Si), which leaves", "length_ang": 1.87, "bond_order": 0.41, "charge": -0.87, "hydrogen_bonds_accepted": 0}, {"atoms": "Si2–O1", "group": "OH", "length_ang": 1.666, "bond_order": 0.71, "charge": -0.87, "hydrogen_bonds_accepted": 1, "angle_from_the_leaving_atom": 88}, {"atoms": "Si2–O3", "group": "OH", "length_ang": 1.671, "bond_order": 0.69, "charge": -0.86, "hydrogen_bonds_accepted": 1, "angle_from_the_leaving_atom": 87}, {"atoms": "Si2–O4", "group": "O(Si)", "length_ang": 1.654, "bond_order": 0.66, "charge": -1.01, "hydrogen_bonds_accepted": 0, "angle_from_the_leaving_atom": 87}, {"atoms": "Si2–F13", "group": "F", "length_ang": 1.702, "bond_order": 0.52, "charge": -0.63, "hydrogen_bonds_accepted": 0, "angle_from_the_leaving_atom": 179}]}, {"point": "saddle 3", "what": "Between the two ends of its descents, Si2–O12 breaks.", "unstable_mode_per_cm": "114i", "that_mode_mostly_changes": ["Si2–O12"], "free_energy_at_25_C_kJ_per_mol": {"ωB97M-V": 35.6, "PBE0-D3(BJ)": 44.4, "r²SCAN-D4": 36.5, "LC-ωPBE-D3(BJ)": 40.9, "ωB97M-V in C-PCM": 38.9}, "energy_without_thermal_terms_by_ωB97M-V_kJ_per_mol": -28.7, "note": "By ωB97M-V, with the thermal terms, it lies under a neighbouring minimum, and so is no barrier from that side.", "centre": "Si2", "centre's_charge": 1.94, "centre's_neighbours": [{"atoms": "Si2–O12", "group": "OH(Si), which leaves", "length_ang": 2.206, "bond_order": 0.23, "charge": -0.86, "hydrogen_bonds_accepted": 0}, {"atoms": "Si2–O1", "group": "OH", "length_ang": 1.639, "bond_order": 0.77, "charge": -0.9, "hydrogen_bonds_accepted": 0, "angle_from_the_leaving_atom": 84}, {"atoms": "Si2–O3", "group": "OH", "length_ang": 1.64, "bond_order": 0.73, "charge": -0.88, "hydrogen_bonds_accepted": 1, "angle_from_the_leaving_atom": 82}, {"atoms": "Si2–O4", "group": "O(Si)", "length_ang": 1.636, "bond_order": 0.68, "charge": -1.01, "hydrogen_bonds_accepted": 0, "angle_from_the_leaving_atom": 82}, {"atoms": "Si2–F13", "group": "F", "length_ang": 1.653, "bond_order": 0.56, "charge": -0.62, "hydrogen_bonds_accepted": 0, "angle_from_the_leaving_atom": 179}], "other_imaginary_modes_counted_as_real_per_cm": ["113i"]}, {"point": "the products' complex", "molecules": "Si₅H₁₁O₇F + HF + 3 H₂O", "free_energy_at_25_C_kJ_per_mol": {"ωB97M-V": 14.3, "PBE0-D3(BJ)": 9.8, "r²SCAN-D4": 7.3, "LC-ωPBE-D3(BJ)": 18.9, "ωB97M-V in C-PCM": 14.2}, "energy_without_thermal_terms_by_ωB97M-V_kJ_per_mol": -56.7, "centre": "Si2", "centre's_charge": 2.0, "centre's_neighbours": [{"atoms": "Si2–O12", "group": "OH(Si), which leaves", "length_ang": 3.522, "bond_order": 0, "charge": -0.89, "hydrogen_bonds_accepted": 1}, {"atoms": "Si2–O1", "group": "OH", "length_ang": 1.617, "bond_order": 0.8, "charge": -0.93, "hydrogen_bonds_accepted": 0}, {"atoms": "Si2–O3", "group": "OH", "length_ang": 1.62, "bond_order": 0.77, "charge": -0.91, "hydrogen_bonds_accepted": 1}, {"atoms": "Si2–O4", "group": "O(Si)", "length_ang": 1.612, "bond_order": 0.73, "charge": -1.02, "hydrogen_bonds_accepted": 0}, {"atoms": "Si2–F13", "group": "F", "length_ang": 1.609, "bond_order": 0.62, "charge": -0.59, "hydrogen_bonds_accepted": 0}]}], "barrier": {"at_25_C_kJ_per_mol": {"ωB97M-V": 50.5, "PBE0-D3(BJ)": 54.0, "r²SCAN-D4": 44.2, "LC-ωPBE-D3(BJ)": 53.4, "ωB97M-V in C-PCM": 60.3}, "range_over_the_methods_kJ_per_mol": 16.1, "that_range_as_percent_of_ωB97M-V's_barrier": 32, "by_ωB97M-V_it_runs": "from the separate reactants to saddle 1", "its_parts_by_ωB97M-V_kJ_per_mol": {"energy_in_a_vacuum": -19.2, "the_continuum": 0.6, "zero_point_energy": 9.9, "thermal_enthalpy": -1.9, "minus_T_times_entropy": 61.1}, "the_same_rise_by_the_structures'_B3LYP-D4_kJ_per_mol": 58.3}, "rates": [{"celsius": 25, "barrier_by_ωB97M-V_kJ_per_mol": 50.5, "log10_of_the_rate_per_second_with_1_mol_per_L_of_etchant_with_its_parts_together": {"ωB97M-V": 4.0, "PBE0-D3(BJ)": 3.3, "r²SCAN-D4": 5.1, "LC-ωPBE-D3(BJ)": 3.4, "ωB97M-V in C-PCM": 2.2}}, {"celsius": 80, "barrier_by_ωB97M-V_kJ_per_mol": 62.0, "log10_of_the_rate_per_second_with_1_mol_per_L_of_etchant_with_its_parts_together": {"ωB97M-V": 3.7, "PBE0-D3(BJ)": 3.2, "r²SCAN-D4": 4.6, "LC-ωPBE-D3(BJ)": 3.3, "ωB97M-V in C-PCM": 2.2}}], "net_reaction": {"about": "That bond's reaction with the neutral reagent, between separate molecules in the continuum with no explicit water, each at 1 mol/L but for water, which is pure. Against eight measured equilibria, ωB97M-V's net reactions are 28 kJ/mol (109%) too favourable for the four in which HF replaces a borate's OH, and 6 (47%) off on average for the rest. Against the NBS tables (Wagman et al., J. Phys. Chem. Ref. Data 11, Suppl. 2, 1982), ωB97M-V in SMD hydrates a lone HF 14 kJ/mol (43%) too weakly, and a water 4 kJ/mol (16%) too strongly, which by itself makes the side with HF too high.", "smiles": "F + O[Si]1(O)O[SiH2]O[SiH2]O[SiH2]O[SiH2]O1 >> O[SiH2]O[SiH2]O[SiH2]O[SiH2]O[Si](O)(O)F", "free_energy_at_25_C_kJ_per_mol": {"ωB97M-V": -9.8, "PBE0-D3(BJ)": -8.6, "r²SCAN-D4": -14.4, "LC-ωPBE-D3(BJ)": -6.9, "CCSD(T)": -6.5, "ωB97M-V in C-PCM": -8.6}, "energy_without_thermal_terms_by_ωB97M-V_kJ_per_mol": -48.4}, "other_saddles_or_held_points": {"about": "These are the structures' own B3LYP-D4 energies, with no thermal terms, above the reactants' complex. None is on the paths above.", "list": [{"between": ["intermediate 1", "an adduct"], "is_a_saddle": true, "energy_kJ_per_mol": 35.5, "changing_bonds_ang": ["O–H 1.18", "O–H 1.24"]}, {"between": ["intermediate 2", "an adduct"], "is_a_saddle": true, "energy_kJ_per_mol": 41.8, "changing_bonds_ang": ["O–H 1.56", "O–H 1.26", "F–H 1.55", "F–H 1.12", "O–H 1.23", "O–H 1.16"]}, {"between": ["the reactants' complex", "an adduct"], "is_a_saddle": true, "energy_kJ_per_mol": 66.6, "changing_bonds_ang": ["Si–F 2.08", "F–H 1.19", "F–H 1.07", "O–H 1.30", "O–H 1.16"]}]}, "starts_in_the_search": 9722, "doubts": ["Some of these results are doubtful; see the notes after them."], "series": ["Si(OH)₂ in a ring of O and SiH₂, in which what changes is the ring's size", "Si(OH)₂–O in the ring Si(OH)₂O(SiH₂O)₄ with each etchant"], "structures_ang": {"the separate cluster": ["O -0.365 1.023 1.931", "Si 0.872 1.494 0.974", "O 1.691 2.681 1.723", "O 1.939 0.295 0.734", "Si 2.271 -1.304 0.605", "O 0.891 -2.122 0.268", "Si -0.700 -2.386 0.527", "O -1.535 -1.003 0.171", "Si -2.364 -0.320 -1.086", "O -1.320 0.528 -2.017", "Si -0.085 1.610 -2.015", "O 0.297 1.988 -0.466", "H -1.011 0.399 1.554", "H 1.243 3.515 1.929", "H 3.207 -1.499 -0.515", "H 2.822 -1.783 1.888", "H -1.144 -3.466 -0.373", "H -0.935 -2.683 1.951", "H -3.366 0.586 -0.496", "H -2.961 -1.382 -1.917", "H -0.524 2.843 -2.692", "H 1.077 0.986 -2.677"], "the reactants' complex": ["O -2.974 1.254 -1.492", "Si -1.549 1.146 -0.719", "O -0.350 0.633 -1.713", "O -1.689 0.136 0.554", "Si -1.406 -1.274 1.317", "O 0.213 -1.635 1.215", "Si 1.585 -1.181 2.018", "O 1.886 0.412 1.709", "Si 1.792 1.897 2.435", "O 0.383 2.608 2.024", "Si -0.525 3.534 1.023", "O -1.128 2.615 -0.191", "F -0.795 -1.760 -2.687", "F 2.990 -1.510 -1.860", "O 2.267 0.631 -1.119", "O -3.456 -1.255 -2.402", "O 0.790 -2.805 -1.299", "H -3.293 0.387 -1.862", "H -0.486 -0.239 -2.169", "H -2.123 -2.374 0.650", "H -1.767 -1.115 2.738", "H 2.687 -1.981 1.463", "H 1.385 -1.355 3.470", "H 2.924 2.694 1.930", "H 1.813 1.709 3.897", "H 0.316 4.585 0.418", "H -1.641 4.088 1.811", "H -3.842 -1.816 -1.712", "H 1.669 -2.396 -1.534", "H 1.302 0.690 -1.357", "H 2.688 -0.544 -1.529", "H -2.536 -1.585 -2.515", "H 2.276 0.624 -0.140", "H -0.008 -2.315 -1.990", "H 0.600 -2.504 -0.380"], "saddle 1": ["O -2.968 0.856 -1.157", "Si -1.398 0.559 -0.761", "O -0.181 1.305 -1.621", "O -1.028 -0.903 -0.119", "Si -0.649 -1.542 1.334", "O 0.723 -0.877 1.941", "Si 1.397 0.337 2.796", "O 1.969 1.475 1.741", "Si 1.844 3.110 1.511", "O 0.273 3.528 1.381", "Si -1.273 3.056 1.074", "O -1.307 1.497 0.621", "F -1.497 -0.586 -2.585", "F 2.105 -1.930 -1.234", "O 2.280 0.414 -0.894", "O -1.181 -4.510 -1.520", "O -0.014 -2.479 -2.638", "H -3.254 0.398 -1.962", "H -0.165 1.034 -2.552", "H -0.392 -2.979 1.127", "H -1.750 -1.314 2.295", "H 2.540 -0.210 3.547", "H 0.390 0.969 3.675", "H 2.562 3.412 0.260", "H 2.418 3.816 2.673", "H -1.803 3.935 0.008", "H -2.041 3.204 2.326", "H -1.050 -4.489 -0.558", "H 0.799 -2.265 -2.096", "H 2.348 0.646 0.055", "H 2.190 -0.886 -1.053", "H -2.145 -4.479 -1.639", "H 1.411 0.800 -1.181", "H -0.674 -1.637 -2.605", "H -0.478 -3.266 -2.191"], "intermediate 1": ["O 0.007 1.428 -0.075", "Si -1.069 0.560 0.888", "O -2.731 0.729 0.701", "O -0.482 -0.495 2.039", "Si 0.458 -0.445 3.369", "O 1.870 0.329 3.039", "Si 2.962 0.805 1.918", "O 2.963 -0.216 0.640", "Si 2.769 -1.733 0.053", "O 1.212 -2.192 0.164", "Si -0.387 -2.227 -0.185", "O -1.052 -0.733 -0.325", "F -1.060 1.862 2.035", "F -0.155 0.819 -3.931", "O 1.350 0.608 -2.138", "O -3.857 1.307 -1.718", "O -2.063 -0.244 -2.613", "H 0.258 2.295 0.276", "H -3.100 1.396 1.299", "H 0.758 -1.842 3.742", "H -0.194 0.272 4.483", "H 2.615 2.151 1.425", "H 4.294 0.789 2.556", "H 3.214 -1.735 -1.353", "H 3.566 -2.671 0.874", "H -0.552 -2.857 -1.514", "H -1.052 -3.038 0.853", "H -3.562 1.126 -0.789", "H -1.373 0.213 -3.187", "H 0.591 0.748 -3.113", "H 0.863 0.929 -1.313", "H -4.756 0.948 -1.784", "H 2.146 1.155 -2.228", "H -1.622 -0.449 -1.700", "H -2.829 0.410 -2.388"], "saddle 2": ["O -3.077 0.708 0.910", "Si -1.425 0.732 1.043", "O -0.521 1.641 -0.051", "O -0.664 -0.306 2.085", "Si 0.409 -0.364 3.311", "O 1.888 0.107 2.773", "Si 2.892 0.466 1.537", "O 2.607 -0.556 0.268", "Si 2.230 -2.142 0.001", "O 0.662 -2.388 0.373", "Si -0.941 -2.227 0.098", "O -1.377 -0.644 -0.203", "F -1.422 2.012 2.168", "F 0.366 -0.612 -3.526", "O 1.299 0.850 -1.870", "O -2.107 2.464 -2.288", "O -2.088 -0.195 -2.481", "H -3.524 1.382 1.442", "H -0.239 2.498 0.304", "H 0.494 -1.768 3.755", "H 0.024 0.535 4.416", "H 2.640 1.832 1.045", "H 4.278 0.282 2.008", "H 2.467 -2.402 -1.431", "H 3.046 -2.997 0.885", "H -1.279 -2.936 -1.153", "H -1.675 -2.767 1.250", "H -1.500 2.372 -1.525", "H -1.290 -0.412 -3.017", "H 0.793 -0.002 -2.804", "H 1.956 0.405 -1.300", "H -1.593 2.925 -2.969", "H 0.583 1.126 -1.238", "H -1.734 -0.418 -1.275", "H -2.175 0.799 -2.542"], "intermediate 2": ["O -2.736 0.995 0.545", "Si -1.108 0.775 0.825", "O 0.026 1.442 -0.204", "O -0.627 -0.316 1.972", "Si 0.238 -0.348 3.359", "O 1.723 0.302 3.101", "Si 2.901 0.651 2.018", "O 2.913 -0.458 0.814", "Si 2.582 -1.977 0.304", "O 0.972 -2.235 0.321", "Si -0.607 -2.223 -0.056", "O -1.167 -0.670 -0.361", "F -1.017 2.098 1.892", "F 0.216 0.397 -4.067", "O 1.505 0.242 -2.057", "O -3.761 1.585 -1.983", "O -1.992 -0.313 -2.647", "H -3.118 1.709 1.079", "H 0.353 2.315 0.061", "H 0.388 -1.766 3.738", "H -0.420 0.433 4.425", "H 2.647 1.974 1.417", "H 4.192 0.614 2.732", "H 3.118 -2.136 -1.059", "H 3.188 -2.944 1.244", "H -0.810 -2.926 -1.338", "H -1.377 -2.839 1.033", "H -3.509 2.494 -2.206", "H -1.269 -0.008 -3.240", "H 0.814 0.351 -3.221", "H 0.988 0.696 -1.335", "H -3.454 1.454 -1.056", "H 2.368 0.682 -2.092", "H -1.514 -0.485 -1.385", "H -2.646 0.433 -2.574"], "saddle 3": ["O -3.173 0.831 0.498", "Si -1.568 0.779 0.824", "O -0.475 1.314 -0.276", "O -1.051 -0.352 1.887", "Si -0.062 -0.509 3.182", "O 1.390 0.177 2.858", "Si 2.591 0.506 1.794", "O 2.585 -0.582 0.572", "Si 2.222 -2.104 0.087", "O 0.618 -2.361 0.231", "Si -0.956 -2.459 -0.180", "O -1.595 -0.968 -0.523", "F -1.564 2.096 1.823", "F -0.169 0.266 -4.215", "O 0.975 0.090 -2.123", "O 0.577 3.760 -0.114", "O -2.456 -0.467 -2.925", "H -3.530 0.107 -0.036", "H -0.125 2.240 -0.163", "H 0.112 -1.952 3.428", "H -0.630 0.184 4.354", "H 2.384 1.847 1.217", "H 3.873 0.419 2.521", "H 2.661 -2.264 -1.311", "H 2.902 -3.064 0.981", "H -1.094 -3.267 -1.410", "H -1.683 -3.055 0.954", "H 1.312 3.734 0.521", "H -1.714 -0.158 -3.490", "H 0.361 0.213 -3.324", "H 0.433 0.528 -1.407", "H -0.020 4.443 0.231", "H 1.844 0.521 -2.107", "H -1.895 -0.770 -1.471", "H -3.079 0.275 -2.890"], "the products' complex": ["O -2.735 0.596 1.076", "Si -1.547 1.692 1.106", "O -0.977 2.088 -0.358", "O -0.290 1.272 2.024", "Si 0.417 0.546 3.310", "O 2.026 0.453 3.009", "Si 3.146 0.604 1.826", "O 2.654 -0.257 0.500", "Si 2.233 -1.823 0.169", "O 0.676 -2.033 0.602", "Si -0.830 -2.658 0.433", "O -1.859 -1.556 -0.223", "F -2.212 2.991 1.782", "F 0.863 -0.057 -3.270", "O 1.404 1.389 -1.442", "O -1.669 -0.791 -2.752", "O -2.601 1.763 -2.369", "H -2.517 -0.255 0.609", "H -1.605 2.032 -1.149", "H -0.128 -0.814 3.472", "H 0.220 1.373 4.515", "H 3.263 2.007 1.392", "H 4.413 0.049 2.336", "H 2.398 -2.023 -1.281", "H 3.091 -2.717 0.973", "H -0.748 -3.854 -0.434", "H -1.356 -2.958 1.776", "H -2.020 -1.402 -3.419", "H -2.352 0.843 -2.631", "H 1.104 0.569 -2.471", "H 1.903 0.877 -0.771", "H -0.734 -0.610 -3.009", "H 0.559 1.658 -0.998", "H -1.782 -1.306 -1.190", "H -2.407 2.314 -3.143"]}, "notes_on_the_results": {"doubts": ["For saddle 3: a further imaginary mode of 113i cm⁻¹ remained, though it was pushed along that mode and relaxed again."]}, "run_times": ["search by a learned potential (OrbMol-v2) plus a model of solvation (35 atoms): 942 s on 32 vCPUs (Intel Xeon).", "convergence of saddles, with the descents to their ends, by B3LYP-D4 in C-PCM water, in PySCF, 7 runs (35 atoms): 786 to 2,160 s each on 16 vCPUs (AMD EPYC, Intel Xeon).", "relaxation of the lowest candidates by B3LYP-D4 in C-PCM water, in PySCF, 6 runs (24 to 35 atoms): 393 to 1,310 s each on 16 vCPUs (AMD EPYC, Intel Xeon).", "vibrations by B3LYP-D4 in C-PCM water, in PySCF, 15 runs (24 to 35 atoms): 524 to 1,725 s each on 32 vCPUs (AMD EPYC, Intel Xeon).", "def2-TZVPD single points in PySCF, in four functionals in SMD water, and in ωB97M-V also in C-PCM and a vacuum, 10 runs (35 atoms): 645 to 1,203 s each on 16 vCPUs (AMD EPYC, Intel Xeon).", "search by a learned potential (OrbMol-v2) plus a model of solvation, 3 runs (13 to 24 atoms): 159 to 430 s each on 16 vCPUs (AMD EPYC, Intel Xeon).", "relaxation of the lowest candidates by B3LYP-D4 in C-PCM water, in PySCF (22 atoms): 421 s on 8 vCPUs (AMD EPYC).", "vibrations by B3LYP-D4 in C-PCM water, in PySCF (22 atoms): 723 s on 16 vCPUs (AMD EPYC).", "relaxation of the lowest candidates by B3LYP-D4 in C-PCM water, in PySCF, 2 runs (2 to 13 atoms): 12 to 132 s each on 4 vCPUs (AMD EPYC).", "vibrations by B3LYP-D4 in C-PCM water, in PySCF, 2 runs (2 to 13 atoms): 7 to 175 s each on 4 vCPUs (AMD EPYC).", "search by a learned potential (OrbMol-v2) plus a model of solvation (2 atoms): 11 s on 4 vCPUs (AMD EPYC).", "def2-TZVPD single points in PySCF, in four functionals in SMD water, and in ωB97M-V also in C-PCM and a vacuum, 3 runs (2 to 22 atoms): 11 to 1,274 s each on 4 vCPUs (AMD EPYC).", "def2-TZVPD single points in PySCF, in four functionals in SMD water, and in ωB97M-V also in C-PCM and a vacuum (24 atoms): 497 s on 8 vCPUs (AMD EPYC)."]}